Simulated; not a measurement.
{"formula": "SrAg2GeSe2S2", "space_group": "C2", "property": "infrared spectrum", "method": {"name": "r²SCAN, from the harmonic vibrations at Γ and the Born charges", "program": "dft", "known_error": "In our tests of r²SCAN on 200 measured infrared and Raman lines of 41 crystals, half of the frequencies were within 1.6% and nine in ten within 7%, soft ones worst, but no intensity was compared with a measurement."}, "notes": ["By symmetry, the optical modes are 10A + 11B, seen in both Raman and infrared spectra.", "Only a few kinds of bond are examined in naming a mode's motion, so it may also stretch others.", "The lines are at their harmonic, transverse frequencies. Stability away from Γ wasn't calculated. Intensities are areas, averaged over directions and for a mole of the formula as it's written. A relative one has the largest as 100. Brackets give the direction of the field that is absorbed. Only the main shares of the kinetic energy are given.", "The remaining notes are on the crystal's structure and ground state.", "r²SCAN puts Cu's and Ag's filled d levels too high, so such a compound's gap is typically 0.6 to 1.1 eV too narrow, and can close."], "caution": "Some of these results are doubtful; see the notes after them.", "structure": {"cell": {"a": 10.481, "b": 6.945, "c": 7.131, "beta": 131.74}, "sites": [["Ag", "4c", 0.1929, 0, 0.6766], ["Sr", "2a", 0, 1.0054, 0], ["Ge", "2b", 0, 0.4947, 0.5], ["Se", "4c", 0.1655, 0.6952, 0.8589], ["S", "4c", 0.1682, 0.3133, 0.4857]], "relaxed_in": "r²SCAN", "starting_structure": "a calculated one from the Open Quantum Materials Database"}, "values": {"infrared_active_lines": 21, "strongest_line_cm-1": 380, "its_intensity_km_per_mol": 289, "total_intensity_km_per_mol": 1655, "highest_polar_longitudinal_frequency_cm-1": 398, "lines": [{"frequency_cm-1": 44, "symmetry": "B (⊥ b)", "relative_intensity": 1, "raman_active": true, "kinetic_energy": "Ag 48%, Se 27%, Sr 17%"}, {"frequency_cm-1": 48, "symmetry": "B (⊥ b)", "relative_intensity": 7, "raman_active": true, "kinetic_energy": "Ag 60%"}, {"frequency_cm-1": 48, "symmetry": "A (∥ b)", "relative_intensity": 0, "raman_active": true, "kinetic_energy": "Ag 43%, Sr 38%"}, {"frequency_cm-1": 56, "symmetry": "A (∥ b)", "relative_intensity": 7, "raman_active": true, "kinetic_energy": "Ag 70%, Sr 15%"}, {"frequency_cm-1": 61, "symmetry": "A (∥ b)", "relative_intensity": 3, "raman_active": true, "kinetic_energy": "Ag 88%"}, {"frequency_cm-1": 70, "symmetry": "B (⊥ b)", "relative_intensity": 50, "raman_active": true, "kinetic_energy": "Sr 63%"}, {"frequency_cm-1": 87, "symmetry": "B (⊥ b)", "relative_intensity": 1, "raman_active": true, "kinetic_energy": "Ag 68%, Se 16%"}, {"frequency_cm-1": 101, "symmetry": "A (∥ b)", "relative_intensity": 29, "raman_active": true, "kinetic_energy": "Se 45%, Sr 25%, S 18%"}, {"frequency_cm-1": 116, "symmetry": "B (⊥ b)", "relative_intensity": 42, "raman_active": true, "kinetic_energy": "Sr 58%, Ge 21%"}, {"frequency_cm-1": 129, "symmetry": "B (⊥ b)", "relative_intensity": 9, "raman_active": true, "kinetic_energy": "Se 37%, S 33%"}, {"frequency_cm-1": 132, "symmetry": "A (∥ b)", "relative_intensity": 0, "raman_active": true, "kinetic_energy": "Se 52%, Ag 16%, S 16%"}, {"frequency_cm-1": 148, "symmetry": "A (∥ b)", "relative_intensity": 8, "raman_active": true, "kinetic_energy": "S 57%, Se 33%"}, {"frequency_cm-1": 162, "symmetry": "B (⊥ b)", "relative_intensity": 3, "raman_active": true, "kinetic_energy": "Se 60%, Ag 17%, S 16%"}, {"frequency_cm-1": 164, "symmetry": "A (∥ b)", "relative_intensity": 3, "raman_active": true, "kinetic_energy": "Se 54%, Ag 28%, S 17%"}, {"frequency_cm-1": 174, "symmetry": "B (⊥ b)", "relative_intensity": 56, "raman_active": true, "kinetic_energy": "S 45%, Se 33%, Ge 16%"}, {"frequency_cm-1": 242, "symmetry": "A (∥ b)", "relative_intensity": 26, "raman_active": true, "kinetic_energy": "Se 56%, Ge 31%", "motion": "stretches Ge–Se"}, {"frequency_cm-1": 252, "symmetry": "A (∥ b)", "relative_intensity": 40, "raman_active": true, "kinetic_energy": "S 84%"}, {"frequency_cm-1": 254, "symmetry": "B (⊥ b)", "relative_intensity": 51, "raman_active": true, "kinetic_energy": "S 76%"}, {"frequency_cm-1": 275, "symmetry": "B (⊥ b)", "relative_intensity": 49, "raman_active": true, "kinetic_energy": "Ge 56%, Se 41%", "motion": "stretches Ge–Se"}, {"frequency_cm-1": 369, "symmetry": "A (∥ b)", "relative_intensity": 86, "raman_active": true, "kinetic_energy": "S 79%, Ge 20%", "motion": "stretches Ge–S"}, {"frequency_cm-1": 380, "symmetry": "B (⊥ b)", "relative_intensity": 100, "raman_active": true, "kinetic_energy": "S 69%, Ge 30%", "motion": "stretches Ge–S"}]}, "ground_state": {"method": "r²SCAN", "program": "dft", "energy_above_hull_meV_per_atom": 7, "magnetic_order": "none"}, "notes_on_the_results": {"notes": ["The second strongest line, at 369 cm⁻¹, is 86% as strong as the strongest, so a small error could make them change places.", "The Born charges, as means over directions and each element's atoms, are 1.09 for Ag, 2.72 for Sr, 2.75 for Ge, −1.82 for Se and −2.00 for S. A line's dipole needn't follow from the mean Born charges, since their principal values run from 0.60 to 1.46 for Ag, from −2.31 to −1.35 for Se and from −2.64 to −1.55 for S."]}, "run_times": {"this_property": ["r²SCAN DFPT Γ-point phonons, permittivity and Born charges with their ground state (8 atoms, 192 k-points, 726-point k-mesh for the density and further k-points of its own for the field's response): 3.7 min on 16 vCPUs (Intel Xeon)."]}}